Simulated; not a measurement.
{"formula": "ScPd3", "space_group": "Pm-3m", "property": "pair of antisites", "of": {"defect": "Pd and Sc on each other's sites", "charge": 0}, "method": {"name": "r²SCAN supercell, relaxed in a fixed cell", "program": "dft", "known_error": "It wasn't checked against measurement; in our tests larger cells changed it by up to 0.52 eV, and may change it by more where the two atoms aren't neighbours or leave their sites."}, "notes": ["Two nearby atoms of unlike elements, from among Pd and Sc, were exchanged in a supercell of 48 atoms that repeats every 9.7 Å, and all atoms were relaxed in the fixed cell."], "values": {"energy_to_exchange_two_nearby_atoms_eV": 1.88}, "structure": {"cell": {"a": 3.974}, "sites": [["Sc", "1a", 0, 0, 0], ["Pd", "3c", 0, 0.5, 0.5]], "relaxed_in": "r²SCAN", "starting_structure": "a measured one from the Crystallography Open Database"}, "ground_state": {"method": "r²SCAN", "program": "dft", "energy_above_hull_meV_per_atom": 0, "magnetic_order": "none"}, "notes_on_the_results": {"notes": ["The pair is Pd–Sc (2.81 Å), whose exchange takes 1.88 eV.", "The mean distance to the atoms that were nearest to each site goes from 2.81 to 2.84 Å with Sc on Pd's site (9 Pd and 3 Sc, which end at 2.62 to 3.21 Å) and from 2.81 to 2.78 Å with Pd on Sc's site (1 Sc and 11 Pd, which end at 2.62 to 2.82 Å). Those atoms are each site's nearest before the swap, and needn't be so afterwards.", "A learned potential (PET-OMat) gave DFT its first guess, and found no other low minimum by pushing the atoms around this pair, leaving aside any in which it goes back."]}, "run_times": {"this_property": ["The learned potential PET-OMat, relaxations of a supercell with an antisite pair (48 atoms, 1 defect position): 17 s on 16 vCPUs (AMD EPYC).", "r²SCAN relaxation in a fixed cell, 2 runs (48 atoms, 3×3×3 k-mesh, 4 steps): 65 to 75 s each on 16 vCPUs (AMD EPYC).", "r²SCAN single point, 3 runs (48 atoms): from 95 s (3×3×3 k-mesh, spin-polarised) to 3.3 min (192 k-points) on 16 vCPUs (AMD EPYC), summing to 6.7 min.", "r²SCAN single point, 2 runs (4 atoms): 10 s (324 k-points) and 31 s (2,304 k-points) on 4 vCPUs (AMD EPYC).", "Together these used 2.5 vCPU-hours.", "Its runs, timed or not, include those on the perfect crystal."]}}